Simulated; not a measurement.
{"formula": "CaPtGe", "space_group": "Pnma", "property": "relaxed structure and formation energy", "method": {"name": "r²SCAN", "program": "our DFT code", "known_error": "On alloys and other crystals with few anions or none in our tests, it missed measured formation enthalpies by 0.05 eV per atom and volumes by 1.5% on average. Its competing phases and elements may have used one too. Put on one zero, their energies agreed within 0.13 meV per atom in nine of ten, but about one magnetic run in fifty ended in another state."}, "notes": ["A learned potential took the relaxation's first steps, and DFT finished it. No distortion of lower symmetry was looked for, except any that an order of spins or orbitals brings, so the crystal may be unstable against one.", "The values with spin–orbit coupling rest on a further run, with no atom moved. All the others leave it out. In our tests on six compounds, our DFT code and VASP differed by 0.01 eV per atom on average in the coupling's effect on the formation energy.", "The hull is built from a list of measured and predicted phases of these elements, in the same method. Most of those were relaxed by a learned potential and then loosely by DFT, which in a few left the potential's cell as it was.", "In our tests the cohesive energies of 22 transition metals missed by 0.4 eV per atom on average, and a compound carries its elements' errors in proportion.", "The states at the Fermi level are averaged over about 0.1 eV.", "The formation energy is relative to fcc Ca, fcc Pt and diamond Ge."], "caution": "Some of these results are doubtful; see the notes after them.", "values": {"formation_energy_eV_per_atom": -0.979, "energy_above_hull_meV_per_atom": 0, "cohesive_energy_eV_per_atom": 4.86, "band_gap_eV": 0.0, "states_at_fermi_level_per_eV_per_atom": 0.41, "unenhanced_sommerfeld_coefficient_mJ_per_K2_per_mol_of_atoms": 0.96, "density_g_per_cm3": 8.69, "volume_Å3_per_atom": 19.61, "magnetic_order": "none", "formation_energy_with_spin_orbit_eV_per_atom": -0.962, "band_gap_with_spin_orbit_eV": 0.0, "states_at_fermi_level_with_spin_orbit_per_eV_per_atom": 0.41, "dimensions_of_bonding": 3, "is_polar": false, "nearest_neighbours_Å": {"Pt–Ge": 2.56, "Ca–Pt": 3.01}, "neighbours": {"Ca": "6 Pt at 3.01 to 3.28 Å, 6 Ge (2 at 3.06, 2 at 3.13 and 2 at 3.26 Å) and 4 Ca (2 at 3.66 and 2 at 3.68 Å)", "Pt": "4 Ge (1 at 2.56, 2 at 2.57 and 1 at 2.72 Å) and 6 Ca at 3.01 to 3.28 Å", "Ge": "4 Pt (1 at 2.56, 2 at 2.57 and 1 at 2.72 Å) and 6 Ca (2 at 3.06, 2 at 3.13 and 2 at 3.26 Å)"}, "shortest_distances_of_other_pairs_Å": {"Ge–Ge": 3.62, "Pt–Pt": 3.85}, "lowest_mixture_of_other_formulas": [{"formula": "Ca4Pt4Ge3", "space_group": "C2/c", "share_of_atoms": 0.489, "formation_energy_eV_per_atom": -1.022, "structure_is_by_analogy": true}, {"formula": "Ca5Pt6Ge6", "space_group": "Im-3m", "share_of_atoms": 0.378, "formation_energy_eV_per_atom": -0.93, "structure_is_by_analogy": true}, {"formula": "Ca2PtGe3", "space_group": "P6/mmm", "share_of_atoms": 0.133, "formation_energy_eV_per_atom": -0.817, "structure_is_from": "OQMD"}], "energy_above_that_mixture_meV_per_atom": -19}, "measured": ["Measured at an unlisted temperature: a = 7.169 Å, b = 4.409 Å and c = 7.438 Å (Journal of the Less-Common Metals 182, 23, 1992; COD 1527356). The relaxed volume is 0.1% larger. In the measured cell, the relaxed fractional coordinates put every atom within 0.04 Å of its measured place.", "Measured: volume 19.59 Å³/atom (diffraction)."], "structure": {"cell": {"a": 7.178, "b": 4.418, "c": 7.42}, "sites": [["Ca", "4c", 0.0068, 0.25, 0.1966], ["Pt", "4c", 0.3022, 0.25, 0.9079], ["Ge", "4c", 0.1807, 0.25, 0.5828]], "relaxed_in": "r²SCAN", "before_relaxation": {"source": "a measured one from the Crystallography Open Database", "space_group": "Pnma", "cell": {"a": 7.169, "b": 4.409, "c": 7.438}, "sites": [["Ca", "4c", 0.0066, 0.25, 0.1914], ["Pt", "4c", 0.3027, 0.25, 0.9092], ["Ge", "4c", 0.1795, 0.25, 0.5844]]}}, "notes_on_the_results": {"notes": ["Learned potentials relaxed some other structures of this formula and put them higher, and DFT didn't calculate them, so one may still be lower. The nearest is in space group P2_13, and is estimated to lie about 50 meV per atom higher.", "The relaxed crystal is itself among the listed phases, one from the Materials Project, and the Materials Project or the COD lists a sample in its space group.", "No lower state came from starting with parallel or opposed spins."]}, "run_times": {"relaxation_and_ground_state": ["Our DFT code, r²SCAN single point, 9 runs (12 atoms): from 17 s (54 k-points, spin-polarised) to 51 s (144 k-points, spin-polarised, light settings) on 4 vCPUs (AMD EPYC), summing to 4.0 min.", "Our DFT code, r²SCAN single point, 4 runs: from 13 s (12 atoms, 400 k-points) to 19 s (24 atoms, 80 k-points, spin-polarised, light settings) on 16 vCPUs (AMD EPYC), summing to 61 s.", "Our DFT code, r²SCAN relaxation (12 atoms, 160 k-points, 5 steps): 10 s on 16 vCPUs (AMD EPYC).", "Our DFT code, r²SCAN single point with band energies (12 atoms, 180 k-points, bands at 190 k-points): 11 s on 16 vCPUs (AMD EPYC).", "Our DFT code, r²SCAN single point with density of states (12 atoms, 108 k-points, 864-point k-mesh for the density of states): 14 s on 16 vCPUs (AMD EPYC).", "Our DFT code, r²SCAN+SOC single point with density of states (12 atoms, 108 k-points, 864-point k-mesh for the density of states): 54 s on 16 vCPUs (AMD EPYC).", "Together these used 56 vCPU-minutes."]}}